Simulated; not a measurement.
{"formula": "Bi3FeO7", "space_group": "P2_1", "property": "surface energy and band edges", "of": {"face": "(1 0 0)", "termination": "2 Bi, with O at 0.14 Å beneath it as cut"}, "method": {"name": "r²SCAN+U (U = 2.5 eV on Fe) on a slab, with HSE06 for the band edges that are marked so", "program": "dft", "known_error": "Magnets with a gap are untested, and on ten faces of other crystals ionisation energies were on average 0.8 eV too low in r²SCAN and 0.4 eV off in HSE06, and up to 1.7 and 1.1 too low. No slab in those tests had a U."}, "notes": ["The slab was started in the crystal's magnetic order, and no other was tried at the face.", "The moments are sizes, for each element's outermost atoms, however deep those lie. Each is within a sphere whose radius is about 0.4 of its atom's shortest bond, so a change in that bond at the face changes the value by that alone.", "The cut breaks 19.8 Bi–O (2.08 to 2.50 Å) bonds per nm², for the two new faces together.", "With a U, the d or f electrons at a face may have several states, and no other was sought.", "The slab is bare and stoichiometric. A learned potential (PET-OMat) chose its cut and starting positions, from which r²SCAN+U relaxed it, with its middle held. A reconstruction may have been missed.", "The remaining notes are on the crystal's structure and ground state.", "In our tests on oxides, the gap in r²SCAN with a U missed measured ones by 0.5 eV on average, and was about as often too wide as too narrow.", "r²SCAN+U can choose the wrong magnetic order, or give one to a crystal that really has none."], "caution": "Some of these results are doubtful; see the notes after them.", "structure": {"cell": {"a": 6.353, "b": 7.566, "c": 6.683, "beta": 107.32}, "sites": [["Bi", "2a", 0.0103, 0, 0.4937], ["Bi", "2a", 0.4432, 0.7396, 0.4327], ["Bi", "2a", 0.4515, 0.4828, 0.9815], ["Fe", "2a", 0.0138, 0.251, 0.0164], ["O", "2a", 0.0528, 0.2887, 0.308], ["O", "2a", 0.0827, 0.6959, 0.3109], ["O", "2a", 0.109, 0.5005, 0.9503], ["O", "2a", 0.3123, 0.8199, 0.0909], ["O", "2a", 0.3424, 0.2084, 0.0365], ["O", "2a", 0.3481, 0.4963, 0.6493], ["O", "2a", 0.4249, 0.01, 0.6942]], "relaxed_in": "r²SCAN+U (U = 2.5 eV on Fe)", "starting_structure": "a calculated one from the Alexandria database", "slab": {"atoms": 132, "thickness_A": 18.2, "surface_cell": {"a": 7.57, "b": 13.37, "gamma": 90.0}}}, "values": {"surface_energy_J_per_m2": 0.76, "ionisation_energy_eV": 4.85, "electron_affinity_eV": 4.05, "ionisation_energy_hse06_eV": 5.32, "electron_affinity_hse06_eV": 3.87, "gap_at_face_eV": 0.8, "tensile_surface_stress_averaged_over_directions_N_per_m": 1.3, "outer_atoms_move_out_from_slab_middle_A": {"Bi": -0.16}, "moment_within_spheres_of_topmost_atoms_μB": {"Fe": 3.8}, "their_moment_within_spheres_in_the_crystal_μB": {"Fe": 3.9}}, "ground_state": {"method": "r²SCAN+U", "program": "dft", "energy_above_hull_meV_per_atom": 63, "magnetic_order": "antiferromagnetic"}, "notes_on_the_results": {"notes": ["Those differ slightly, which adds to the error of any difference between the runs, and can by itself fail a check.", "Relaxing forms new Bi–O bonds of 2.08 Å in place of severed ones.", "The values leave out spin–orbit coupling, which takes the crystal's gap from 0.80 to 0.80 eV, and can move both band edges.", "Another cut of this face, which the learned potential puts about as low or lower, wasn't calculated to the end or failed a check.", "The remaining notes are on the crystal's structure and ground state.", "The crystal's relaxation began in space group C222_1 with 22 atoms in the primitive cell, and didn't keep that symmetry.", "The pattern of the opposed spins is in doubt, since the order that was lowest in rougher runs seems to lack a change of structure by which the ground state gained."]}, "run_times": {"this_property": ["The learned potential PET-OMat, first guess at the structure, which DFT may not use (44 atoms): 9 s on 4 vCPUs (Intel Xeon).", "The learned potential PET-OMat, screening and relaxations of candidate slabs, 4 runs: from 1.7 min (at most 96 atoms, 1 face) to 13 min (at most 200 atoms, 8 faces) on 16 vCPUs, summing to 21 min.", "r²SCAN+U single point, 20 runs (spin-polarised): from 42 s (44 atoms, 9 k-points, cell with vacuum) to 27 min (132 atoms, 12 k-points, cell with vacuum) on 16 vCPUs (AMD EPYC), summing to 2.4 h.", "r²SCAN+U single point, 6 runs (spin-polarised, cell with vacuum): from 8.9 min to 2.3 h (both of those: 132 atoms, 40 k-points) on 32 vCPUs, summing to 3.6 h.", "r²SCAN+U relaxation in a fixed cell, 7 runs (spin-polarised, cell with vacuum): from 1.9 min (44 atoms, 12 k-points, 10 steps) to 16 min (88 atoms, 8 k-points, 15 steps) on 16 vCPUs (AMD EPYC), summing to 50 min.", "r²SCAN+U relaxation in a fixed cell (132 atoms, 18 k-points, spin-polarised, cell with vacuum, 8 steps): 13 min on 32 vCPUs (AMD EPYC).", "r²SCAN+U single point with band energies, 4 runs (spin-polarised): from 18 s (22 atoms, 24 k-points, bands at 1 k-point) to 13 min (132 atoms, 12 k-points, bands at 17 k-points, cell with vacuum) on 16 vCPUs (AMD EPYC), summing to 20 min.", "HSE06 single point with band energies (22 atoms, 24 k-points, bands at 3 k-points, spin-polarised): 1.8 min on 16 vCPUs (AMD EPYC).", "HSE06 single point (44 atoms, 9 k-points, spin-polarised, cell with vacuum): 48 min on 16 vCPUs (AMD EPYC).", "HSE06 single point (88 atoms, 8 k-points, spin-polarised, cell with vacuum): 3.0 h on 32 vCPUs (AMD EPYC).", "HSE06 single point, with its SCF unconverged (88 atoms, 8 k-points, spin-polarised, cell with vacuum): 17 min on 32 vCPUs (AMD EPYC).", "HSE06 single point (88 atoms, 6 k-points, spin-polarised, cell with vacuum): 19 min on 16 vCPUs (AMD EPYC).", "Together these used 309 vCPU-hours.", "These runs were for 6 cuts of its faces together."]}}